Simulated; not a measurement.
{"formula": "ZnNiTiO4", "space_group": "Imma", "property": "phonon spectrum", "method": {"name": "harmonic phonons by finite displacements in r²SCAN+U", "program": "The DFT code for the forces and phonopy 4.13 for the interpolation, with our own scripts for the force constants and sums", "known_error": "In our tests of r²SCAN on magnetic insulators, mostly with a U, the highest optical frequency at Γ, without any longitudinal shift, was typically 1% from the measured one and at worst 35% (17 crystals), and the entropy, which lacks the spins' part, up to 22% too low (4)."}, "notes": ["The force constants are from frozen waves at 5 distinct wavevectors, on a superlattice that is at least 11 Å across.", "The LO–TO splitting is from Born charges and ε∞ found by perturbation theory with PBEsol+U, on the crystal as relaxed in PBEsol+U, with a U of 6.2 eV on Ni, so the longitudinal modes and the highest frequency are less sure than the rest.", "The optical frequencies at Γ are without the shift of the longitudinal modes.", "The sums over the modes are given whether or not the crystal survives to each temperature, and leave out anharmonicity, thermal expansion and the spins' part.", "An instability between the calculated wavevectors could be missed, as could a weak one to a uniform strain.", "The Debye temperature is that of a Debye spectrum with the same mean frequency, and can lie far from the usual one, which rests on the sound waves.", "The dispersion's lines are in the reciprocal axes of the conventional cell, and run from Γ up to the wave that doubles the primitive cell. A point with * is interpolated, which is least sure for the lowest branches, and can make a real mode imaginary. At ζ = 0 the longitudinal modes have their shift for that direction.", "Wavevectors q are in the reciprocal axes of the conventional cell.", "The remaining notes are on the crystal's structure and ground state.", "In our tests on oxides of divalent Mn or Ni, the gap in r²SCAN with a U was mostly too narrow, by up to 1.8 eV.", "r²SCAN+U can choose the wrong magnetic order, or give one to a crystal that really has none."], "values": {"has_imaginary_modes": false, "highest_frequency_cm-1": 727, "optical_frequencies_at_gamma_cm-1": [84, 87, 137, 138, 156, 174, 174, 175, 176, 190, 215, 272, 290, 317, 320, 331, 344, 355, 363, 377, 389, 396, 397, 400, 408, 455, 456, 467, 478, 483, 505, 516, 538, 541, 565, 576, 650, 652, 697], "highest_longitudinal_frequency_at_gamma_cm-1": 727, "frequencies_at_zone_boundary_cm-1": {"q = (1/2, 0, 1/2)": [72, 83, 83, 109, 128, 131, 147, 156, 165, 192, 193, 210, 237, 242, 242, 262, 301, 307, 333, 336, 380, 381, 383, 389, 392, 405, 415, 438, 446, 452, 490, 500, 516, 527, 529, 548, 553, 578, 599, 640, 686, 702], "q = (0, 0, 1)": [76, 91, 101, 125, 126, 132, 155, 163, 173, 209, 210, 216, 247, 252, 255, 262, 274, 284, 294, 340, 383, 387, 393, 407, 423, 424, 425, 434, 438, 439, 463, 508, 524, 527, 529, 553, 579, 587, 630, 649, 652, 682], "q = (0, 1/2, 1/2)": [92, 103, 105, 114, 130, 145, 158, 169, 182, 196, 210, 236, 264, 266, 282, 299, 311, 314, 337, 340, 352, 360, 369, 386, 395, 420, 420, 427, 436, 450, 482, 485, 504, 521, 532, 534, 557, 569, 649, 659, 678, 688], "q = (1/2, 1/2, 0)": [113, 113, 126, 126, 157, 157, 168, 168, 180, 180, 223, 223, 244, 244, 293, 293, 318, 318, 337, 337, 361, 361, 381, 381, 411, 411, 420, 420, 439, 439, 503, 503, 531, 531, 547, 547, 552, 552, 627, 627, 669, 669]}, "dispersion_cm-1": {"(ζ, 0, 0)": {"ζ = 0": [0, 0, 0, 84, 87, 139, 152, 160, 174, 174, 175, 176, 190, 215, 272, 308, 317, 320, 331, 344, 355, 363, 378, 389, 397, 400, 408, 442, 455, 456, 467, 478, 483, 505, 538, 541, 565, 576, 650, 652, 653, 697], "ζ = 1/2*": [63, 88, 101, 106, 136, 144, 144, 156, 165, 189, 189, 194, 207, 228, 264, 287, 295, 300, 332, 334, 371, 385, 389, 406, 408, 408, 410, 442, 447, 462, 463, 509, 512, 519, 526, 546, 560, 570, 634, 641, 658, 689], "ζ = 1": [76, 91, 101, 125, 126, 132, 155, 163, 173, 209, 210, 216, 247, 252, 255, 262, 274, 284, 294, 340, 383, 387, 393, 407, 423, 424, 425, 434, 438, 439, 463, 508, 524, 527, 529, 553, 579, 587, 630, 649, 652, 682]}, "(0, ζ, 0)": {"ζ = 0": [0, 0, 0, 84, 137, 138, 156, 156, 174, 174, 175, 176, 190, 215, 290, 317, 320, 330, 344, 355, 363, 377, 389, 396, 397, 400, 401, 455, 456, 467, 478, 483, 505, 516, 538, 541, 549, 576, 647, 650, 652, 697], "ζ = 1/2*": [81, 106, 108, 133, 134, 146, 158, 170, 185, 188, 198, 231, 261, 269, 280, 306, 308, 309, 337, 339, 363, 371, 378, 378, 390, 393, 422, 432, 441, 447, 493, 504, 504, 518, 534, 540, 554, 589, 646, 647, 669, 678], "ζ = 1": [76, 91, 101, 125, 126, 132, 155, 163, 173, 209, 210, 216, 247, 252, 255, 262, 274, 284, 294, 340, 383, 387, 393, 407, 423, 424, 425, 434, 438, 439, 463, 508, 524, 527, 529, 553, 579, 587, 630, 649, 652, 682]}, "(0, 0, ζ)": {"ζ = 0": [0, 0, 0, 84, 87, 137, 139, 156, 174, 175, 176, 180, 190, 219, 272, 290, 317, 331, 344, 349, 355, 363, 377, 389, 396, 400, 408, 450, 456, 462, 467, 483, 494, 505, 516, 541, 565, 576, 626, 652, 697, 727], "ζ = 1/2*": [72, 73, 87, 96, 129, 132, 142, 153, 168, 183, 183, 193, 197, 237, 272, 281, 307, 315, 328, 331, 377, 380, 387, 393, 405, 411, 415, 438, 445, 457, 462, 492, 503, 512, 540, 542, 566, 581, 620, 643, 696, 708], "ζ = 1": [76, 91, 101, 125, 126, 132, 155, 163, 173, 209, 210, 216, 247, 252, 255, 262, 274, 284, 294, 340, 383, 387, 393, 407, 423, 424, 425, 434, 438, 439, 463, 508, 524, 527, 529, 553, 579, 587, 630, 649, 652, 682]}}, "density_of_states": {"bin_width_cm-1": 40, "percent_of_modes": [0, 1, 6, 9, 9, 6, 5, 6, 6, 10, 10, 5, 6, 9, 3, 2, 5, 2, 0]}, "mean_frequency_cm-1": 358, "mean_frequency_by_element_cm-1": {"Zn": 184, "Ni": 228, "Ti": 285, "O": 452}, "debye_temperature_of_the_mean_frequency_K": 687, "widest_gap_cm-1": 10, "branch_groups": [{"branches": 38, "range_cm-1": [0, 589], "kinetic_energy_percent": {"O": 54, "Ni": 16, "Zn": 16, "Ti": 15}}, {"branches": 4, "range_cm-1": [599, 727], "kinetic_energy_percent": {"O": 91}}], "zero_point_energy_meV_per_atom": 66.6, "vibrational_free_energy_meV_per_atom": {"50 K": 66, "100 K": 65, "200 K": 57, "298 K": 42, "600 K": -40, "1000 K": -205}, "vibrational_entropy_J_per_K_mol_atoms": {"50 K": 0.8, "100 K": 3.9, "200 K": 11.4, "298 K": 18.2, "600 K": 33.2, "1000 K": 45.4}, "isochoric_heat_capacity_J_per_K_mol_atoms": {"50 K": 2.2, "100 K": 7.0, "200 K": 14.9, "298 K": 19.1, "600 K": 23.2, "1000 K": 24.3}, "isochoric_specific_heat_at_298_K_J_per_g_K": 0.567, "mean_on_site_force_constant_N_per_m": {"Zn": 163, "Ni": 214, "Ti": 299, "O": 210}, "rms_displacement_along_one_axis_at_298_K_Å": {"Zn": 0.075, "Ni": 0.067, "Ti": 0.078, "O": 0.071}, "rms_displacement_along_one_axis_at_0_K_Å": {"Zn": 0.041, "Ni": 0.039, "Ti": 0.042, "O": 0.052}, "rms_displacement_by_axis_at_298_K_Å": {"Zn": {"a": 0.078, "b": 0.074, "c": 0.074}, "Ni": {"a": 0.065, "b": 0.067, "c": 0.069}, "Ti": {"a": 0.092, "b": 0.073, "c": 0.066}, "O": {"a": 0.073, "b": 0.07, "c": 0.071}}}, "structure": {"cell": {"a": 5.895, "b": 5.98, "c": 8.424}, "sites": [["Zn", "4e", 0, 0.25, 0.6353], ["Ni", "4c", 0.25, 0.25, 0.25], ["Ti", "4a", 0, 0, 0], ["O", "8h", 0, 0.0142, 0.2296], ["O", "8i", 0.224, 0.25, 0.0005]], "relaxed_in": "r²SCAN+U (U = 2.4 eV on Ni and 1.4 eV on Ti)", "starting_structure": "a calculated one from the Alexandria database"}, "ground_state": {"method": "r²SCAN+U", "program": "dft", "energy_above_hull_meV_per_atom": 18, "magnetic_order": "antiferromagnetic"}, "notes_on_the_results": {"notes": ["The zone's boundary is listed only where a wave doubles the cell. The softest mode there has 84% of its kinetic energy on Ti, and moves the atoms mostly along b. Ti moves furthest.", "The forces are those of its calculated antiferromagnetic order at 0 K.", "The remaining notes are on the crystal's structure and ground state.", "The crystal lies 18 meV per atom above another structure of this formula, one built by analogy with a form of ZnNiGeO₄, in space group P4_122."]}, "run_times": {"this_property": ["r²SCAN+U single point, 65 runs (spin-polarised): from 27 s (28 atoms, 108 k-points) to 2.9 min (56 atoms, 54 k-points) on 16 vCPUs (AMD EPYC), summing to 1.8 h.", "PBEsol+U single point (28 atoms, 36 k-points, spin-polarised): 20 s on 4 vCPUs (AMD EPYC).", "PBEsol+U single point (28 atoms, 150 k-points, spin-polarised): 16 s on 16 vCPUs (AMD EPYC).", "PBEsol+U relaxation (28 atoms, 36 k-points, spin-polarised, 5 steps): 14 s on 16 vCPUs (AMD EPYC).", "PBEsol+U single point with band energies, 3 runs (28 atoms, 150 k-points, spin-polarised): from 17 s (bands at 7 k-points) to 29 s (bands at 72 k-points) on 16 vCPUs (AMD EPYC), summing to 64 s.", "PBEsol+U DFPT permittivity and Born charges with their ground state (28 atoms, 72 k-points, further k-points of its own for the field's response, spin-polarised): 1.7 min on 16 vCPUs (AMD EPYC).", "phonopy, phonon spectrum and thermal properties from given force constants (14 atoms): 5 s on 4 vCPUs (AMD EPYC).", "phonopy, phonon density of states from given force constants (14 atoms): 3 s on 4 vCPUs (AMD EPYC).", "phonopy, phonon dispersion from given force constants (14 atoms): 2 s on 4 vCPUs (AMD EPYC).", "Together these used 30 vCPU-hours."]}}